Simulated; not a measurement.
{"formula": "Ca2CuWO6", "space_group": "P2_1/c", "property": "orbital make-up of the electronic states", "method": {"name": "r²SCAN+U (U = 3 eV on Cu and 3 eV on W), with Löwdin's projections of the states", "program": "our DFT code", "known_error": "In our tests on eleven compounds of Cr to Ni, VASP's U, which acts on other orbitals than our DFT code's, gave the d states 1 to 9 points more of the valence edge, in one made the lowest empty state another band's, and moved the d states' centre up by up to 0.4 eV and the anion's p down by up to 0.6 in the five where those were compared, while another choice of orbitals often changes a share by 10 to 60% of itself."}, "notes": ["Our DFT code projects the states on free atoms' orbitals, made orthogonal by Löwdin's method, and our own script averages over energy, so counts and shares are approximate.", "A shell's centre is the mean energy of the middle 80% of its filled states, over all its element's atoms, and its marks are the means around their 10% and 90% points. Its count includes its share of the bonds, so a formally empty shell has one too.", "What a shell has below the lowest energy that is counted, as in the 2s bands of N, O and F, is left out, so its count can be short.", "Energies are from the valence-band top, and states are counted down to −12 eV. A shell may have gaps between its marks, so its centre is a mean and needn't be a level. Weight in a distant band can pull a mark far out, and the centre too.", "The U lowers the filled states of the shell that it acts on and raises the empty ones, so these figures depend on its size.", "The shares of the highest filled and the lowest empty state are means over any states that are degenerate with them. Those within 0.3 eV can differ, since a flatter band nearby can outweigh that state.", "The rest of the states lies in shells that aren't named, such as most elements' outer s, or in no orbital, as between the atoms. Most metals' empty p shells aren't projected on, so their neighbours' counts and shares take in part of that weight.", "The empty d shell of Ca is projected on for the shares, and not for the counts.", "The d shell of Ca is wide enough to take in part of the neighbours' states, so its weight in the filled states can be too high.", "These states are calculated without spin–orbit coupling, which would split W 5d.", "The remaining notes are on the crystal's structure and ground state.", "In our tests on ten oxides and oxychlorides of divalent Cu, the gap in r²SCAN with a U missed measured ones by 0.4 eV on average, and was from 1.0 too narrow to 0.4 too wide.", "r²SCAN+U can choose the wrong magnetic order, or give one to a crystal that really has none."], "caution": "The crystal's structure or ground state is in some doubt; see the notes after the results.", "values": {"filled_shells": {"Cu 3d": {"electrons_per_atom": 9.2, "centre_eV": -3.5, "lower_mark_eV": -5.4, "upper_mark_eV": -1.2}, "W 5d": {"electrons_per_atom": 3.0, "centre_eV": -4.54, "lower_mark_eV": -5.6, "upper_mark_eV": -2.9}, "O 2p": {"electrons_per_atom": 5.1, "centre_eV": -2.58, "lower_mark_eV": -5.2, "upper_mark_eV": -0.8}}, "shares_within_0.3_eV_of_the_valence_band_top_percent": {"O 2p": 65, "Cu 3d": 30, "W 5d": 1, "Ca 3d": 1, "the rest": 3}, "shares_within_0.3_eV_of_the_conduction_band_bottom_percent": {"Cu 3d": 66, "O 2p": 22, "W 5d": 6, "Ca 3d": 1, "the rest": 6}, "shares_of_the_highest_filled_state_percent": {"O 2p": 67, "Cu 3d": 29, "Ca 3d": 1, "the rest": 3}, "shares_of_the_lowest_empty_state_percent": {"Cu 3d": 65, "O 2p": 17, "W 5d": 10, "Ca 3d": 1, "the rest": 7}}, "structure": {"cell": {"a": 5.474, "b": 5.702, "c": 9.236, "beta": 126.3}, "sites": [["Ca", "4e", 0.2395, 0.0595, 0.7487], ["Cu", "2a", 0, 0, 0], ["W", "2d", 0.5, 0, 0.5], ["O", "4e", 0.1671, 0.1805, 0.4548], ["O", "4e", 0.2727, 0.718, 0.4499], ["O", "4e", 0.3409, 0.0312, 0.2499]], "relaxed_in": "r²SCAN+U (U = 3 eV on Cu and 3 eV on W)", "starting_structure": "a calculated one from the Alexandria database"}, "ground_state": {"method": "r²SCAN+U", "program": "our DFT code", "energy_above_hull_meV_per_atom": 40, "magnetic_order": "antiferromagnetic"}, "notes_on_the_results": {"notes": ["The remaining notes are on the crystal's structure and ground state.", "The electrons with a U may settle in several states, and this is the lowest that a search found in this cell."]}, "run_times": {"this_property": ["Our DFT code, r²SCAN+U single point with density of states, 2 runs (40 atoms, 45 k-points, 490-point k-mesh for the density of states, spin-polarised): 3.1 to 3.3 min each on 16 vCPUs (AMD EPYC).", "Of these, the runs added for the analysis of the shells (methods run: r²SCAN+U) used 53 vCPU-minutes.", "Of these, the runs added for the analysis of the band edges (methods run: r²SCAN+U) used 50 vCPU-minutes.", "A calculation may also rest on runs that weren't added for it."]}}